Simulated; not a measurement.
{"conductor": "W (bcc)", "boundary": "Σ3 (111)[1-10] symmetric tilt boundary", "disorientation_deg": 60.0, "guest": "Al", "series": ["The resistance that guests add to the Σ3 (111)[1-10] symmetric tilt boundary of W (bcc)", "The resistance that Al adds to conductors' grain boundaries"], "method": "Landauer transmission at zero bias between two semi-infinite perfect crystals, from plane-wave PAW DFT in our DFT code, in r²SCAN, PBEsol, LAK (the meta-GGA of Lebeda, Aschebrock and Kümmel) and PBEsol+SOC (with spin–orbit coupling), all on one structure. The junction's potential comes from a slab of 53 atoms, with about 15 Å or more of each crystal, k-points that span 38 Å or more, a Gaussian smearing of 0.1 eV and no search for lower electronic states. Each crystal's potential comes from a bulk run of its own. The plane waves fade out smoothly around 330 eV in r²SCAN, 330 eV in PBEsol, 570 eV in LAK and 330 eV in PBEsol+SOC. The conductance per area, G, is averaged over the electrons' energies at 300 K, with the atoms at rest, and is summed over 1,374 inequivalent k-points in r²SCAN, which the program refined. With G₁ and G₂ the perfect crystals' ballistic conductances, the specific resistance is 1/G − (1/G₁ + 1/G₂)/2, a formula that takes the arriving electrons' directions to be randomised. 1 fΩ m² is 10⁻¹⁵ Ω m². Those sizes and methods are of the cell with 5.75 guests per nm². The clean boundary has the same cutoffs, in its own repeat.", "structure_found_by": "The clean boundary is flat, ordered and at 0 K. 3,312 trials on interatomic potentials, ranked by the learned potential PET-MAD, proposed its forms. r²SCAN relaxed the best in a periodic bicrystal, whose boundaries are about 14 Å apart, and this is the lowest that ended soundly, or the simplest that ties with it. It was then set between two perfect crystals at r²SCAN's lattice, which were held at the offset of that bicrystal's grains, and r²SCAN relaxed the 20 Å between them again, in a slab with about 7 Å or more of each. At 1.44 guests per nm², a learned potential proposed the guest's sites, r²SCAN relaxed 6 of them, and the lowest sound one was taken. Each denser cell starts from that site in a smaller repeat, with no new search, so it needn't be the lowest form at its coverage, and whether it would form wasn't calculated. Every cell was relaxed as a bicrystal with guests at one of its two boundaries, whose grains could part and slide, and then between perfect crystals as the clean one was. The guests are an ordered array, and not a random one. The dilute guest had no moment over 0.1 μB, so no cell has spin.", "tests": "On 15 ordered grain boundaries in 11 conductors, 25 Å of each crystal in the slab changed the resistance by at most 0.5%. Relaxing a region about 10 Å thicker around each of those boundaries changed its resistance by at most 2%. As a second code, SIESTA with TBtrans repeated 200 of our smaller ordered boundaries in PBEsol, on the same structures and by the same formula. Of those, 95 had a guest, and 183 were drawn at random. It gave no result on 2 more. Our DFT code's whole resistance differed from SIESTA's by a median 1.3%, and by at most 20%. In seven null tests, in which the guest was the host's own atom in a shaken supercell, the resistance came within 1.5% of the clean boundary's, and our margin for a real change is twice that. Without the refined run, what the guests add in the main method moved by a median 0.2% of the clean boundary's resistance, and by at most 3%, in 51 cells of 19 cases. A null test at copper's coherent twin was then 3.6% off, so without that run the margin is 7% at a boundary that reflects under a tenth.", "lab_check": "We found no usable measurement of what a known amount of an impurity adds to a boundary's resistance. On elemental metals' clean boundaries this method missed its lab check, as in earlier studies, since real polycrystals resisted up to several times as much.", "the_dilute_site": {"about": "In r²SCAN, PBEsol and RPBE, on r²SCAN's structures, scaled to each method's lattice, at a fixed length and at 0 K. A negative energy favours the boundary over the guest's lowest site in the bulk. In 20 tests, twice the area moved such an energy by about 0.04 eV on average (3 to 6% of the mean size), and by 0.2 eV at most. The lab check above isn't of these energies.", "sort": "in place of W", "distance_from_the_boundary's_plane_A": 1.36, "segregation_energy_eV": {"r²SCAN": -0.44, "PBEsol": -0.31, "RPBE": -0.33}}, "by_coverage": [{"guests_per_nm2": 1.44, "guests'_spacing_along_their_rows_and_between_those_A": [9.0, 7.7], "doubts": ["Some of these results are doubtful; see the notes after them."], "results": {"r²SCAN": {"specific_resistance_fOhm_m2": 1.62, "conductance_per_fOhm_m2": 0.3574, "perfect_crystal's_ballistic_conductance_per_fOhm_m2": 0.848, "percent_of_channels_reflected": 57.8, "program's_estimate_of_the_k_sum's_error_in_the_conductance_percent": 0.9}, "PBEsol": {"specific_resistance_fOhm_m2": 1.51, "conductance_per_fOhm_m2": 0.3869, "perfect_crystal's_ballistic_conductance_per_fOhm_m2": 0.93, "percent_of_channels_reflected": 58.4, "program's_estimate_of_the_k_sum's_error_in_the_conductance_percent": 1.0}, "LAK": {"specific_resistance_fOhm_m2": 1.95, "conductance_per_fOhm_m2": 0.3022, "perfect_crystal's_ballistic_conductance_per_fOhm_m2": 0.737, "percent_of_channels_reflected": 59.0, "program's_estimate_of_the_k_sum's_error_in_the_conductance_percent": 0.8}, "PBEsol+SOC": {"specific_resistance_fOhm_m2": 1.58, "conductance_per_fOhm_m2": 0.3517, "perfect_crystal's_ballistic_conductance_per_fOhm_m2": 0.79, "percent_of_channels_reflected": 55.5, "program's_estimate_of_the_k_sum's_error_in_the_conductance_percent": 1.0}}, "clean_boundary's_specific_resistance_fOhm_m2": {"r²SCAN": 1.47, "PBEsol": 1.41, "LAK": 1.67, "PBEsol+SOC": 1.44}, "added_resistance_fOhm_m2": {"r²SCAN": 0.15, "PBEsol": 0.1, "LAK": 0.28, "PBEsol+SOC": 0.14}, "added_as_percent_of_the_clean": {"r²SCAN": 10, "PBEsol": 7, "LAK": 17, "PBEsol+SOC": 9}, "agreement": "All 4 methods with a value have it raise the resistance, by 7% to 17%.", "in_r²SCAN": {"guest's_neighbours_within_1.25_times_its_shortest_bonds_A": {"W": [2.48, 2.54, 2.69, 2.69, 2.69, 2.93, 2.93, 2.93, 2.96, 2.96, 2.96]}, "widening_over_the_clean_boundary_A": -0.04, "grains'_slide_from_the_start_A": 0.0, "largest_change_in_a_distance_under_3.5_A_from_the_start_A": 0.01, "guest's_Bader_charge_e": 1.55}, "notes_on_the_results": {"doubts": ["The methods differ by more than twofold on what the guest adds, so its size is unsettled.", "In r²SCAN and PBEsol and LAK and PBEsol+SOC this cell or the clean one lacks the second, refined self-consistent run, so their difference is less sure."]}}, {"guests_per_nm2": 2.87, "guests'_spacing_along_their_rows_and_between_those_A": [4.5, 7.8], "doubts": ["Some of these results are doubtful; see the notes after them."], "results": {"r²SCAN": {"specific_resistance_fOhm_m2": 1.87, "conductance_per_fOhm_m2": 0.327, "perfect_crystal's_ballistic_conductance_per_fOhm_m2": 0.844, "percent_of_channels_reflected": 61.3, "program's_estimate_of_the_k_sum's_error_in_the_conductance_percent": 0.9}, "PBEsol": {"specific_resistance_fOhm_m2": 1.66, "conductance_per_fOhm_m2": 0.3659, "perfect_crystal's_ballistic_conductance_per_fOhm_m2": 0.931, "percent_of_channels_reflected": 60.7, "program's_estimate_of_the_k_sum's_error_in_the_conductance_percent": 0.9}, "LAK": {"specific_resistance_fOhm_m2": 2.33, "conductance_per_fOhm_m2": 0.2711, "perfect_crystal's_ballistic_conductance_per_fOhm_m2": 0.737, "percent_of_channels_reflected": 63.2, "program's_estimate_of_the_k_sum's_error_in_the_conductance_percent": 0.8}, "PBEsol+SOC": {"specific_resistance_fOhm_m2": 1.88, "conductance_per_fOhm_m2": 0.3185, "perfect_crystal's_ballistic_conductance_per_fOhm_m2": 0.792, "percent_of_channels_reflected": 59.8, "program's_estimate_of_the_k_sum's_error_in_the_conductance_percent": 0.9}}, "clean_boundary's_specific_resistance_fOhm_m2": {"r²SCAN": 1.47, "PBEsol": 1.41, "LAK": 1.67, "PBEsol+SOC": 1.44}, "added_resistance_fOhm_m2": {"r²SCAN": 0.4, "PBEsol": 0.25, "LAK": 0.66, "PBEsol+SOC": 0.43}, "added_as_percent_of_the_clean": {"r²SCAN": 27, "PBEsol": 18, "LAK": 39, "PBEsol+SOC": 30}, "agreement": "All 4 methods with a value have it raise the resistance, by 18% to 39%.", "in_r²SCAN": {"guest's_neighbours_within_1.25_times_its_shortest_bonds_A": {"W": [2.47, 2.53, 2.67, 2.68, 2.68, 2.86, 2.86, 2.94, 2.94, 2.98, 3.1]}, "widening_over_the_clean_boundary_A": -0.12, "grains'_slide_from_the_start_A": 0.34, "largest_change_in_a_distance_under_3.5_A_from_the_start_A": 0.22, "guest's_Bader_charge_e": 1.57}, "notes_on_the_results": {"doubts": ["The methods differ by more than twofold on what the guest adds, so its size is unsettled.", "In r²SCAN and PBEsol and LAK and PBEsol+SOC this cell or the clean one lacks the second, refined self-consistent run, so their difference is less sure."]}}, {"guests_per_nm2": 5.75, "guests'_spacing_along_their_rows_and_between_those_A": [4.5, 3.9], "doubts": ["Some of these results are doubtful; see the notes after them."], "results": {"r²SCAN": {"specific_resistance_fOhm_m2": 2.5, "conductance_per_fOhm_m2": 0.271, "perfect_crystal's_ballistic_conductance_per_fOhm_m2": 0.844, "percent_of_channels_reflected": 67.9, "program's_estimate_of_the_k_sum's_error_in_the_conductance_percent": 0.8}, "PBEsol": {"specific_resistance_fOhm_m2": 2.14, "conductance_per_fOhm_m2": 0.3111, "perfect_crystal's_ballistic_conductance_per_fOhm_m2": 0.928, "percent_of_channels_reflected": 66.5, "program's_estimate_of_the_k_sum's_error_in_the_conductance_percent": 0.8}, "LAK": {"specific_resistance_fOhm_m2": 3.06, "conductance_per_fOhm_m2": 0.2262, "perfect_crystal's_ballistic_conductance_per_fOhm_m2": 0.736, "percent_of_channels_reflected": 69.3, "program's_estimate_of_the_k_sum's_error_in_the_conductance_percent": 1.0}, "PBEsol+SOC": {"specific_resistance_fOhm_m2": 2.25, "conductance_per_fOhm_m2": 0.2847, "perfect_crystal's_ballistic_conductance_per_fOhm_m2": 0.794, "percent_of_channels_reflected": 64.1, "program's_estimate_of_the_k_sum's_error_in_the_conductance_percent": 0.8}}, "clean_boundary's_specific_resistance_fOhm_m2": {"r²SCAN": 1.47, "PBEsol": 1.41, "LAK": 1.67, "PBEsol+SOC": 1.44}, "added_resistance_fOhm_m2": {"r²SCAN": 1.03, "PBEsol": 0.73, "LAK": 1.39, "PBEsol+SOC": 0.81}, "added_as_percent_of_the_clean": {"r²SCAN": 70, "PBEsol": 51, "LAK": 83, "PBEsol+SOC": 56}, "agreement": "All 4 methods with a value have it raise the resistance, by 51% to 83%.", "in_r²SCAN": {"guest's_neighbours_within_1.25_times_its_shortest_bonds_A": {"W": [2.45, 2.5, 2.62, 2.64, 2.64, 2.8, 2.8, 2.92, 2.92, 2.97]}, "widening_over_the_clean_boundary_A": -0.27, "grains'_slide_from_the_start_A": 0.4, "largest_change_in_a_distance_under_3.5_A_from_the_start_A": 0.38, "guest's_Bader_charge_e": 1.68}, "notes_on_the_results": {"doubts": ["From its start at the searched site the grains slid by 0.4 Å, and neighbours' distances changed by up to 0.4 Å. So the boundary has changed its form, and the added resistance includes that.", "In r²SCAN and PBEsol and LAK and PBEsol+SOC this cell or the clean one lacks the second, refined self-consistent run, so their difference is less sure."]}}], "the_boundary": {"about": "In r²SCAN, for the clean boundary in the periodic bicrystal. A bond joins atoms within 3.83 Å. An atom is disturbed if its neighbours lie, as a root mean square, over a tenth of the shortest bond from their places in either grain.", "lattice_constants_A": [3.169, 3.169, 3.169], "energy_J_m2": 2.584, "excess_volume_A3_per_A2": 0.36, "repeat's_area_A2": 17.4, "the_boundary's_plane_is": "a mirror", "disturbed_atoms_per_nm2": 28.7, "net_bonds_missing_per_nm2": 23.0, "shortest_distances_A": {"bicrystal": {"W–W": 2.49}, "bulk": {"W–W": 2.74}}}, "structure_at_5.75_guests_per_nm2": {"guest's_place_among_the_atoms_between_counted_from_0": 9, "repeat_in_the_plane_A": [[4.4816, 0.0, 0.0], [2.2408, 3.8812, 0.0]], "lower_crystal": {"fills_the_heights_below_A": 4.296, "vectors_A": [[2.2408, -3.8812, 0.0], [4.4816, 0.0, 0.0], [2.2408, -1.2937, 0.9148]], "atoms_A": [["W", 2.272, 1.303, 7.498]]}, "atoms_between_A": [["W", 2.273, 1.304, 4.751], ["W", 0.032, 0.01, 5.674], ["W", 4.515, 2.598, 6.579], ["W", 2.274, 1.305, 7.49], ["W", 0.036, 0.013, 8.414], ["W", 4.517, 2.6, 9.357], ["W", 2.276, 1.306, 10.141], ["W", 0.043, 0.017, 11.254], ["W", 4.55, 2.619, 12.139], ["Al", 2.32, 1.332, 12.639], ["W", 6.499, 3.746, 14.023], ["W", 1.915, 1.1, 15.046], ["W", 4.166, 2.4, 15.831], ["W", 6.394, 3.686, 16.757], ["W", 1.923, 1.104, 17.696], ["W", 4.16, 2.396, 18.592], ["W", 6.402, 3.691, 19.499], ["W", 1.92, 1.103, 20.431], ["W", 4.163, 2.397, 21.341], ["W", 6.404, 3.691, 22.254], ["W", 1.923, 1.104, 23.162]], "upper_crystal": {"fills_the_heights_above_A": 23.619, "vectors_A": [[-2.2408, 3.8812, 0.0], [-4.4816, 0.0, 0.0], [-2.2408, 1.2937, 0.9148]], "atoms_A": [["W", 1.924, 1.105, 20.418]]}}, "run_times": ["r²SCAN relaxation between two leads, in our DFT code, 2 runs (37 atoms): 25 to 95 s each on 16 vCPUs (AMD EPYC, AMD EPYC 9755).", "r²SCAN relaxation of a bicrystal and its third vector, in our DFT code (120 atoms): 12 s on one H100.", "r²SCAN relaxation of a bicrystal and its third vector, in our DFT code (120 atoms): 61 s on 32 vCPUs (AMD EPYC 9755).", "r²SCAN relaxation between two leads, in our DFT code, 2 runs (74 to 148 atoms): 12 to 19 s each on one H100.", "r²SCAN transmission in our DFT code, 2 runs (106 to 212 atoms): 163 to 391 s each on one H100.", "PBEsol transmission in our DFT code, 2 runs (106 to 212 atoms): 145 to 327 s each on one H100.", "LAK transmission in our DFT code, 2 runs (106 to 212 atoms): 180 to 540 s each on one H100.", "PBEsol+SOC transmission in our DFT code, 3 runs (53 to 212 atoms): 201 to 2,068 s each on one H100.", "r²SCAN transmission in our DFT code, 2 runs (53 atoms): 352 to 1,024 s each on 16 vCPUs (AMD EPYC 9755, Intel Xeon).", "PBEsol transmission in our DFT code, 2 runs (53 atoms): 243 to 1,184 s each on 16 vCPUs (AMD EPYC 9755).", "LAK transmission in our DFT code, 2 runs (53 atoms): 334 to 1,645 s each on 16 vCPUs (Intel Xeon).", "PBEsol+SOC transmission in our DFT code (53 atoms): 1,162 s on 32 vCPUs (Intel Xeon).", "r²SCAN relaxation of a bicrystal and its third vector, in our DFT code, 4 runs (30 to 60 atoms): 9 to 347 s each on 16 vCPUs (AMD EPYC, Intel Xeon)."]}